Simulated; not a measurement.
{"formula": "MgAgIn", "space_group": "P-62m", "property": "relaxed structure and formation energy", "method": {"name": "r²SCAN", "program": "dft", "known_error": "On alloys and other crystals with few anions or none in our tests, it missed measured formation enthalpies by 0.05 eV per atom and volumes by 1.5% on average. Its competing phases and elements may have used any of our builds. Put on one zero, their energies agreed within 0.13 meV per atom in nine of ten, but about one magnetic run in fifty ended in another state."}, "notes": ["A learned potential took the relaxation's first steps, and DFT finished it. No distortion of lower symmetry was looked for, except any that an order of spins or orbitals brings, so the crystal may be unstable against one.", "The hull is built from a list of measured and predicted phases of these elements, in the same method. Most of those were relaxed by a learned potential and then loosely by DFT, which in a few left the potential's cell as it was.", "In our tests the cohesive energies of 22 transition metals missed by 0.4 eV per atom on average, and a compound carries its elements' errors in proportion.", "The states at the Fermi level are averaged over about 0.1 eV.", "A label such as Ag1 counts that element's sites, in the structure's order.", "The formation energy is relative to hcp Mg, fcc Ag and tetragonal In."], "values": {"formation_energy_eV_per_atom": -0.124, "energy_above_hull_meV_per_atom": 35, "cohesive_energy_eV_per_atom": 2.45, "band_gap_eV": 0.0, "states_at_fermi_level_per_eV_per_atom": 0.29, "unenhanced_sommerfeld_coefficient_mJ_per_K2_per_mol_of_atoms": 0.68, "density_g_per_cm3": 6.73, "volume_Å3_per_atom": 20.32, "magnetic_order": "none", "dimensions_of_bonding": 3, "is_polar": false, "nearest_neighbours_Å": {"Mg–Ag": 2.83, "Ag–In": 2.96}, "neighbours": {"Mg": "4 Ag (2 at 2.83 and 2 at 2.86 Å), 6 In (4 at 3.16 and 2 at 3.19 Å) and 2 Mg at 3.32 Å [anticuboctahedron]", "Ag1": "6 Mg at 2.83 Å, 3 In at 2.96 Å and 2 Ag at 3.32 Å", "Ag2": "3 Mg at 2.86 Å, 6 In at 3.02 Å and 2 Ag at 3.32 Å", "In": "5 Ag (1 at 2.96 and 4 at 3.02 Å), 6 Mg (4 at 3.16 and 2 at 3.19 Å) and 2 In at 3.32 Å"}, "lowest_mixture_of_other_formulas": [{"formula": "Mg5Ag6In", "space_group": "Immm", "share_of_atoms": 0.429, "formation_energy_eV_per_atom": -0.198, "structure_is_from": "Alexandria"}, {"formula": "Mg2In5", "space_group": "P4/mbm", "share_of_atoms": 0.333, "formation_energy_eV_per_atom": -0.096, "structure_is_by_analogy": true}, {"formula": "MgAg2In", "space_group": "Fm-3m", "share_of_atoms": 0.238, "formation_energy_eV_per_atom": -0.159, "structure_is_from": "the Materials Project"}], "energy_above_that_mixture_meV_per_atom": 31}, "structure": {"cell": {"a": 7.973, "c": 3.321}, "sites": [["Mg", "3f", 0.2868, 0, 0], ["Ag", "1b", 0, 0, 0.5], ["Ag", "2c", "1/3", "2/3", 0], ["In", "3g", 0.6285, 0, 0.5]], "relaxed_in": "r²SCAN", "before_relaxation": {"source": "a calculated one from the Alexandria database", "space_group": "P-62m", "cell": {"a": 8.1, "c": 3.317}, "sites": [["Mg", "3f", 0.2874, 0, 0], ["Ag", "1b", 0, 0, 0.5], ["Ag", "2c", "1/3", "2/3", 0], ["In", "3g", 0.6288, 0, 0.5]]}}, "notes_on_the_results": {"notes": ["The crystal lies 35 meV per atom above another structure of this formula, one from Alexandria in space group P-62m too but with its atoms arranged differently. That structure has a formation energy of −0.159 eV per atom and 20.3 Å³ per atom, and is listed with 9 atoms in its primitive cell. On its own mesh of k-points, that structure's gap is zero in r²SCAN.", "No lower state came from starting with parallel spins."]}, "run_times": {"relaxation_and_ground_state": ["The learned potential PET-MAD, first guess at the structure, which DFT may not use (9 atoms): 11 s on 4 vCPUs (Intel Xeon).", "r²SCAN single point, 5 runs (9 atoms): from 12 s (63 k-points, spin-polarised) to 44 s (735 k-points) on 4 vCPUs (AMD EPYC), summing to 1.8 min.", "r²SCAN relaxation (9 atoms, 275 k-points, 8 steps): 26 s on 4 vCPUs (AMD EPYC).", "r²SCAN relaxation (9 atoms, 735 k-points, 5 steps): 17 s on 16 vCPUs (AMD EPYC).", "r²SCAN single point with band energies (9 atoms, 300 k-points, bands at 144 k-points): 12 s on 16 vCPUs (AMD EPYC).", "Together these used 18 vCPU-minutes."]}}